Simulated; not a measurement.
{"formula": "Sc3PdPtIn3", "space_group": "P-6", "property": "plasma frequency and Fermi velocity", "method": {"name": "r²SCAN", "program": "The DFT code and BoltzTraP2 26.3.1", "known_error": "In our tests on 28 metals, its plasma frequencies missed the measured ones by 13% in the median and were mostly too high, most of all in the magnets Fe and FeSn, at 1.7 and 2.6 times the measured."}, "notes": ["BoltzTraP2 interpolated the bands from 154 irreducible k-points. The sums over the Fermi surface are at 300 K, without spin–orbit coupling. The plasma frequency is Drude's, unscreened. All electrons are taken to have one mean free path λ, which isn't calculated. Correlations that make electrons heavier are left out."], "values": {"plasma_frequency_eV": 3.8, "rms_fermi_velocity_1e5_m_per_s": 4.42, "resistivity_times_mean_free_path_1e-16_ohm_m2": 16.8, "lowest_plasma_frequency_eV": 2.92, "highest_plasma_frequency_eV": 5.13, "resistivity_times_mean_free_path_along_best_axis_1e-16_ohm_m2": 9.84, "resistivity_times_mean_free_path_along_worst_axis_1e-16_ohm_m2": 26.1}, "structure": {"cell": {"a": 7.468, "c": 3.36}, "sites": [["Sc", "3j", 0.0897, 0.3409, 0], ["Pd", "1b", 0, 0, 0.5], ["Pt", "1d", "1/3", "2/3", 0.5], ["In", "3k", 0.4287, 0.3275, 0.5]], "relaxed_in": "r²SCAN", "starting_structure": "a calculated one from the Open Quantum Materials Database"}, "ground_state": {"method": "r²SCAN", "program": "dft", "energy_above_hull_meV_per_atom": 0, "magnetic_order": "none"}, "notes_on_the_results": {"notes": ["The plasma frequency is 2.92 eV in the ab plane and 5.13 along c, with a root mean square of 3.80. On their own k-mesh, these sums have 0.57 states per eV and atom at the Fermi level.", "The resistivity times λ is 26.1 × 10⁻¹⁶ Ω m² in the ab plane and 9.84 along c, with a harmonic mean of 16.8."]}, "run_times": {"this_property": ["r²SCAN single point with band energies (8 atoms, 324 k-points, bands at 72 k-points): 27 s on 4 vCPUs (AMD EPYC).", "r²SCAN single point with band energies, 2 runs (8 atoms, 324 k-points): 14 s (bands at 154 k-points) and 23 s (bands at 320 k-points) on 16 vCPUs (AMD EPYC).", "BoltzTraP2, band interpolation and Boltzmann transport, 2 runs (8 atoms): 5 s (5 bands, 72 irreducible k-points) and 6 s (6 bands, 154 irreducible k-points) on 4 vCPUs (AMD EPYC).", "Together these used 12 vCPU-minutes."]}}